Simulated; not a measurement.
{"formula": "BaScF6", "space_group": "R-3m", "property": "optical response and colour of a metal", "method": {"name": "r²SCAN", "program": "dft", "known_error": "In our tests on 21 metals, its reflectance near 633 nm missed the measured one by 4 percentage points in the median, but by 19 to 28 in copper, TiN and AuAl₂, and in an earlier test by 38 in VN."}, "notes": ["The spectrum is that of independent particles, without local fields or spin–orbit coupling. The free electrons' damping isn't calculated, but taken as 0.1 eV. The transitions between bands are smeared by 0.1 eV, and their lifetimes, which would smooth peaks and dips, are left out.", "A reflectance is a flat surface's at normal incidence, and the colour is that of its mirror reflection in daylight. They and ε are means over polarisations. The film is free-standing and has that mean ε, and the sunlight is AM1.5G. The sphere is far smaller than the wavelength, and a value for a range is a mean over photon energy.", "These are the figures of the magnetic order that is given, and can change much with that order. The plasma energy and colour can be far off if the moments are false.", "The lowest plasmon is taken as the first energy at which ε₁ rises through zero with an ε₂ under 2, or under 5 if that zero is sharp. The strongest peak of energy loss can lie far higher.", "The remaining notes are on the crystal's structure and ground state.", "r²SCAN can give a metal moments that are too large, or that the real one lacks, and can choose the wrong order."], "caution": "The crystal's structure or ground state is in some doubt; see the notes after the results.", "structure": {"cell": {"a": 7.426, "c": 7.579}, "sites": [["Ba", "3a", 0, 0, 0], ["Sc", "3b", 0, 0, 0.5], ["F", "18h", 0.1213, 0.8787, 0.6674]], "relaxed_in": "r²SCAN", "starting_structure": "a calculated one from the Alexandria database"}, "values": {"unscreened_plasma_energy_of_free_electrons_eV": 1.1, "least_unscreened_plasma_energy_over_polarisations_eV": 0.36, "polarisation_of_plasmon_and_onset": "across c", "lowest_plasmon_eV": 1.51, "interband_onset_eV": null, "width_of_clear_window_above_plasmon_eV": 6.67, "reflectance_percent": {"450 nm": 3, "550 nm": 2, "633 nm": 2, "650 nm": 2}, "permittivity_at_633_nm": {"ε1": 1.4, "ε2": 0.1}, "interband_ε2": {"0.5 eV": 7.2, "0.75 eV": 1.5, "1 eV": 1.1, "1.25 eV": 0.33, "1.5 eV": 0.13, "2 eV": 0.08, "3 eV": 0.0, "5 eV": 0.0}, "colour_CIELAB": {"L*": 14, "a*": 1, "b*": -6, "C*": 6}, "sunlight_absorbed_by_an_opaque_piece_percent": 81, "daylight_through_a_10_nm_film_percent": 99, "width_of_hyperbolic_range_eV": 1.0, "absorption_of_a_small_sphere_in_water_um2_per_um3": {"400 to 700 nm": 0.54, "700 to 1350 nm": 12}, "mean_interband_ε2_from_800_to_2500_nm": 1.4}, "ground_state": {"method": "r²SCAN", "program": "dft", "energy_above_hull_meV_per_atom": 129, "magnetic_order": "ferromagnetic", "kind_of_order_is_decided_in_this_method": false}, "notes_on_the_results": {"notes": ["The free electrons' plasma energy is 1.10 eV (1.3 across c and 0.4 along c). The plasmon is given for light polarised across c, where the crystal conducts best. With the transitions between bands, the lowest plasmon lies at 1.51 eV, where that polarisation's ε₁ rises through zero and ε₂, with the free electrons' part, is 0.22. By axis, the lowest plasmons are: 1.51 eV across c and none under 8 eV (a zero at 0.19 eV is too damped) along c.", "For light polarised across c, the ε₂ of the transitions between bands is already over 1 at 0.3 eV, the lowest energy that is looked at, so no onset is given. But it falls under 1 higher up. Counting only energies below 5 eV, it stays there longest from 1.13 eV, and that stretch ends at 8.18 eV. It stays under 1 from the plasmon up to 8.18 eV, which is a clear window of 6.67 eV.", "At 633 nm, depending on the polarisation, it reflects 0% across c and 4% along c, a contrast of 4 points.", "Between 0.5 and 5 eV, a small sphere of it in water absorbs with its most prominent peak at 1.03 eV, where its cross-section for each volume is 33 μm² per μm³ and ε is −2.6 + 1.7i for the polarisation that absorbs most. The sphere's plasmon needs ε₁ near −3.5 and a small ε₂.", "From 0.44 eV to 1.44 eV the crystal is hyperbolic: ε₁ is negative for one polarisation and positive for another, and in both larger in size than ε₂. The loss matters least at 0.72 eV, where ε is −6.9 + 2.7i across c and 1.8 + 0.37i along c. Its lower end is set by the negative ε₁, and just beyond it ε is −17 + 17i across c. Its upper end is set by the negative ε₁, and just beyond it ε is −0.21 + 0.24i across c.", "The remaining notes are on the crystal's structure and ground state.", "The magnetic order is undecided, since the lowest states are too close to rank with confidence.", "The crystal's carriers and moments are those of holes in its anions' p bands. A functional without exact exchange spreads such holes too far, and so can a hybrid on the same symmetric structure. A real crystal would probably trap them, on single anions or in bonds between two, and not be a magnetic metal."]}, "run_times": {"this_property": ["r²SCAN single point with independent-particle optics (8 atoms, 10×10×10 k-mesh, 80 bands, k·p interpolation between the k-points, spin-polarised): 33 s on 16 vCPUs (AMD EPYC)."]}}